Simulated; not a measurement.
{"formula": "Ba2MnScS5", "space_group": "Cmc2_1", "property": "spontaneous polarisation and its reversal", "method": {"name": "r²SCAN+rVV10, with a search for a non-polar structure from which the Berry phase could be followed, at 0 K", "program": "The DFT code, with our own scripts for that search", "known_error": "The error of these figures isn't known, since our tests against measurement counted no such run."}, "notes": ["Of two far references that were found, DFT was given only the one that a learned potential, PET-OMat, chose after relaxing each itself. No value here is the potential's.", "References were sought only in the cell of the crystal's magnetic order. An antipolar order that needs a larger cell wasn't tried, and could lie far lower, even below the crystal.", "The remaining notes are on the crystal's structure and ground state.", "Without a U, the gap in r²SCAN+rVV10 of a compound with moments on an open d shell can be several times too narrow.", "r²SCAN+rVV10 can choose the wrong magnetic order, or give one to a crystal that really has none."], "caution": "Some of these results are doubtful; see the notes after them.", "structure": {"cell": {"a": 4.081, "b": 17.463, "c": 12.451}, "sites": [["Ba", "4a", 0, 0.1255, 0], ["Ba", "4a", 0, 0.1276, 0.3622], ["Mn", "4a", 0, 0.4394, 0.2486], ["Sc", "4a", 0, 0.2004, 0.6684], ["S", "4a", 0, 0.0382, 0.6701], ["S", "4a", 0, 0.3085, 0.0388], ["S", "4a", 0, 0.3123, 0.3121], ["S", "4a", 0, 0.3396, 0.6799], ["S", "4a", 0, 0.4964, 0.4075]], "relaxed_in": "r²SCAN+rVV10", "starting_structure": "a calculated one from the Alexandria database"}, "values": {"spontaneous_polarisation_μC_per_cm2": null, "switching_barrier_upper_bound_meV_per_atom": null, "polar_well_depth_upper_bound_meV_per_atom": null, "ideal_switching_field_upper_bound_MV_per_cm": null}, "ground_state": {"method": "r²SCAN+rVV10", "program": "dft", "energy_above_hull_meV_per_atom": 63, "magnetic_order": "antiferromagnetic"}, "notes_on_the_results": {"notes": ["No polarisation or barrier is given. The reference is a non-polar structure halfway to the reversed crystal, but it came out with no gap, or one under 0.15 eV, which in a magnet may be a failing of the calculation. Each atom is taken straight to a nearby place of its kind in the reversed copy, so routes on which a group turns far, and most on which layers slide, aren't tried.", "Relaxed with its symmetry held, the reference has space group Cmcm, and came out 107 meV per atom above the crystal.", "With its own axes and origin, it has a = 4.252 Å, b = 17.748 Å and c = 11.69 Å, with Ba at 8f (0, 0.3833, 0.0595), Mn at 4c (0, 0.0894, 0.25), Sc at 4c (0, 0.7163, 0.25), S at 4a (0, 0, 0), S at 4c (0, 0.5497, 0.25), S at 4c (0, 0.8499, 0.25) and S at 8f (0, 0.1948, 0.113).", "This reference did relax, but we give no depth for the polar well where a calculation on its route failed or is in doubt.", "The search went on to far references, which take a large shear, or a shift of over 1.2 Å for some atom or 0.56 Å as a root mean square, but any that DFT was given couldn't be relaxed, or changed too far as it relaxed."]}, "run_times": {"this_property": ["r²SCAN+rVV10 relaxation, 4 runs (36 atoms, spin-polarised): from 48 s (24 k-points, 8 steps) to 4.1 min (24 k-points, 16 steps) on 16 vCPUs (Intel Xeon), summing to 7.3 min.", "r²SCAN+rVV10 single point, 2 runs (36 atoms, spin-polarised): 53 s (54 k-points) and 64 s (120 k-points) on 16 vCPUs.", "The learned potential PET-OMat, screening of polarisation-switching paths (36 atoms, 2 paths): 15 s on 4 vCPUs (Intel Xeon).", "Together these used 2.5 vCPU-hours."]}}